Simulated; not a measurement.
{"formula": "Ba2CuO3", "space_group": "Immm", "property": "core-level binding energy in X-ray photoemission", "of": {"line": "Ba 3d5/2"}, "method": {"name": "HSE06 without the valence electrons' spin–orbit coupling, with a core electron taken out of one atom in a supercell of 48 atoms, and the valence electrons relaxed (ΔSCF)", "program": "dft", "known_error": "In our tests without moments, this calculation in HSE06 put 15 measured lines of elements past Ti too low by 0.4 to 2.8 eV, and in our runs it put the 3d lines of Ba and Cs about 5 eV below estimates that add r²SCAN's shift to the metal's measured line, so only differences between one element's crystals should be set against measurements."}, "notes": ["The spins were started in the crystal's antiferromagnetic order.", "Counted from the valence band's top, an energy tells as much of that top as of the atom's charge, and a spectrum that is counted from the Fermi level would lie higher.", "The energies are the calculation's own, with no measured line to set their scale. In the supercell, the DFT code's search for a lower state of the electrons was off. Satellites, vibrations and surfaces are left out.", "The remaining notes are on the crystal's structure and ground state.", "r²SCAN can choose the wrong magnetic order, or give one to a crystal that really has none."], "caution": "The crystal's structure or ground state is in some doubt; see the notes after the results.", "values": {"binding_energy_from_the_valence_band_top_eV": 773.69, "counted_from": "the valence band's top"}, "structure": {"cell": {"a": 3.802, "b": 4.105, "c": 13.091}, "sites": [["Ba", "4i", 0, 0, 0.3544], ["Cu", "2a", 0, 0, 0], ["O", "2d", 0.5, 0, 0.5], ["O", "4i", 0, 0, 0.1469]], "relaxed_in": "r²SCAN", "starting_structure": "a calculated one from the Materials Project"}, "ground_state": {"method": "r²SCAN", "program": "dft", "energy_above_hull_meV_per_atom": 0, "magnetic_order": "antiferromagnetic"}, "notes_on_the_results": {"notes": ["The same calculation in plain r²SCAN gives 777.54 eV. Part of that difference is the core's own, and alike in all of the element's crystals.", "The hole leaves the supercell charged. The DFT code adds 0.30 eV for its periodic images, with the electrons' permittivity of 4.4 to 14.6 that it gives in PBEsol+U.", "The remaining notes are on the crystal's structure and ground state.", "Without a U, the gap in r²SCAN of a compound with moments on an open d shell can be several times too narrow."]}, "run_times": {"this_property": ["HSE06 single point (12 atoms, 48 k-points, spin-polarised): 21 s on 16 vCPUs (AMD EPYC).", "PBEsol+U DFPT permittivity and Born charges with their ground state (12 atoms, 160 k-points, 640-point k-mesh for the field's response in a reduced basis, spin-polarised): 9.0 min on 16 vCPUs (AMD EPYC).", "pydefect, image-charge correction: 2 s on 4 vCPUs (Intel Xeon).", "HSE06 ΔSCF core-level binding energy from a ground state and a core-hole run (48 atoms, 12 k-points, spin-polarised): 24 min on 32 vCPUs (AMD EPYC).", "r²SCAN single point (12 atoms, 48 k-points, spin-polarised): 8 s on 4 vCPUs (AMD EPYC).", "r²SCAN ΔSCF core-level binding energy from a ground state and a core-hole run (48 atoms, 12 k-points, spin-polarised): 1.7 min on 16 vCPUs (AMD EPYC).", "Together these used 16 vCPU-hours."]}}